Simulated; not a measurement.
{"formula": "GeTe", "space_group": "R-3m", "property": "pair of antisites", "of": {"defect": "Ge and Te on each other's sites", "charge": 0}, "method": {"name": "r²SCAN+rVV10 supercell, relaxed in a fixed cell", "program": "dft", "known_error": "It wasn't checked against measurement; in our tests larger cells changed it by up to 0.52 eV, and may change it by more where the two atoms aren't neighbours or leave their sites."}, "notes": ["Two nearby atoms of unlike elements, from among Ge and Te, were exchanged in a supercell of 48 atoms that repeats every 11.7 Å, and all atoms were relaxed in the fixed cell.", "The values leave out spin–orbit coupling."], "caution": "Some of these results are doubtful; see the notes after them.", "structure": {"cell": {"a": 4.002, "c": 24.623}, "sites": [["Ge", "6c", 0, 0, 0.204], ["Te", "6c", 0, 0, 0.4024]], "relaxed_in": "r²SCAN+rVV10", "starting_structure": "a calculated one from the Alexandria database"}, "values": {"energy_to_exchange_two_nearby_atoms_eV": 1.58}, "ground_state": {"method": "r²SCAN+rVV10", "program": "dft", "energy_above_hull_meV_per_atom": 0, "magnetic_order": "none"}, "notes_on_the_results": {"notes": ["The pair is Ge–Te (2.75 Å), whose exchange takes 1.58 eV.", "The mean distance to the atoms that were nearest to each site goes from 2.85 to 3.01 Å with Te on Ge's site (4 Ge and 2 Te, which end at 2.64 to 3.33 Å) and from 2.75 to 2.60 Å with Ge on Te's site (1 Te and 2 Ge). Those atoms are each site's nearest before the swap, and needn't be so afterwards.", "The defect shifts the Fermi level of so small a cell, so the energy can lie 0.5 eV above a lone defect's.", "A learned potential (PET-OMat) gave DFT its first guess, and found no other low minimum by pushing the atoms around this pair, leaving aside any in which it goes back."]}, "run_times": {"this_property": ["The learned potential PET-OMat, relaxations of a supercell with an antisite pair (48 atoms, 1 defect position): 25 s on 16 vCPUs (AMD EPYC).", "r²SCAN+rVV10 relaxation in a fixed cell, 2 runs (48 atoms, 16 k-points): 54 s (4 steps) and 77 s (7 steps) on 16 vCPUs (AMD EPYC).", "r²SCAN+rVV10 single point, 2 runs (4 atoms): 7 s (192 k-points) and 25 s (1,500 k-points) on 4 vCPUs (AMD EPYC).", "r²SCAN+rVV10 single point (48 atoms, 5×5×5 k-mesh): 2.8 min on 16 vCPUs (AMD EPYC).", "Together these used 88 vCPU-minutes.", "Its runs, timed or not, include those on the perfect crystal."]}}